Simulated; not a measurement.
{"formula": "ZnTcF6", "space_group": "P-31c", "property": "band gap", "method": {"name": "HSE06, without phonons or spin–orbit coupling", "program": "dft", "known_error": "In our one test on a magnet of a 4d or 5d metal HSE06's gap was about 2 eV wider than the measured one, and in 44 magnetic insulators of 3d metals it missed by 0.7 eV on average."}, "notes": ["Whether the gap is direct is judged in the zone of the magnetic cell, which is twice as large as the crystal's primitive cell and folds its bands.", "Excitations within a partly filled d shell can absorb light far below this gap.", "The remaining notes are on the crystal's structure and ground state.", "r²SCAN can choose the wrong magnetic order, or give one to a crystal that really has none."], "caution": "The crystal's structure or ground state is in some doubt; see the notes after the results.", "values": {"band_gap_eV": 4.39, "gap_type": "indirect", "least_direct_gap_eV": 4.43}, "structure": {"cell": {"a": 4.976, "c": 9.358}, "sites": [["Zn", "2c", "1/3", "2/3", 0.25], ["Tc", "2b", 0, 0, 0], ["F", "12i", 0.0215, 0.3272, 0.1215]], "relaxed_in": "r²SCAN", "starting_structure": "a calculated one from the Alexandria database"}, "ground_state": {"method": "r²SCAN", "program": "dft", "energy_above_hull_meV_per_atom": 6, "band_gap_eV": 2.75, "magnetic_order": "antiferromagnetic"}, "notes_on_the_results": {"notes": ["The remaining notes are on the crystal's structure and ground state.", "The crystal lies 6 meV per atom above another structure of this formula, one built by analogy with a form of ZnMnF₆, in space group R-3."]}, "run_times": {"this_property": ["HSE06 single point with band energies (32 atoms, 20 k-points, bands at 7 k-points, spin-polarised): 52 s on 16 vCPUs (AMD EPYC)."]}}